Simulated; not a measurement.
{"formula": "Y8PtIn2", "space_group": "C2/m", "property": "orbital make-up of the electronic states", "method": {"name": "r²SCAN, with Löwdin's projections of the states", "program": "our DFT code", "known_error": "In our tests on 61 crystals, our DFT code and VASP agreed within 0.05 eV on a centre and 1 point on a share nine times in ten, but another choice of orbitals often changes a share by 10 to 60% of itself, and typically moves a centre by 0.1 eV, or by 0.3 for an early metal's d and 0.7 for a metal's p."}, "notes": ["Our DFT code projects the states on free atoms' orbitals, made orthogonal by Löwdin's method, and our own script averages over energy, so counts and shares are approximate.", "A shell's centre is the mean energy of the middle 80% of its filled states, over all its element's atoms, and its marks are the means around their 10% and 90% points. Its count includes its share of the bonds, so a formally empty shell has one too.", "Energies are from the Fermi level, and states are counted down to −12 eV, or −17 for Y 4d, In 5s and In 5p. A shell may have gaps between its marks, so its centre is a mean and needn't be a level. Weight in a distant band can pull a mark far out, and the centre too.", "Densities of states are of both spins, and are converged to about 5%, except beside narrow peaks and in dips. Those at the Fermi level are averaged over about 0.1 eV, so beside a steep edge they take in its tail.", "The rest of the states lies in shells that aren't named, such as most elements' outer s, or in no orbital, as between the atoms. Most metals' empty p shells aren't projected on, so their neighbours' counts and shares take in part of that weight.", "The d shell of Y is wide enough to take in part of the neighbours' states, so its weight in the filled states and at the Fermi level can be too high.", "These states are calculated without spin–orbit coupling, which would split In 5p and Pt 5d."], "values": {"filled_shells": {"Y 4d": {"electrons_per_atom": 2.0, "centre_eV": -1.4, "lower_mark_eV": -4.2, "upper_mark_eV": -0.2}, "Pt 5d": {"electrons_per_atom": 8.9, "centre_eV": -3.87, "lower_mark_eV": -4.0, "upper_mark_eV": -3.4}, "In 5s": {"electrons_per_atom": 1.2, "centre_eV": -5.81, "lower_mark_eV": -6.5, "upper_mark_eV": -4.0}, "In 5p": {"electrons_per_atom": 2.6, "centre_eV": -1.74, "lower_mark_eV": -3.0, "upper_mark_eV": -0.6}}, "states_at_the_fermi_level_per_eV_per_atom": 0.86, "mean_states_per_eV_per_atom_in_ranges_from_the_fermi_level": {"−1.5 to 0 eV": 0.87, "−0.3 to 0 eV": 0.77, "0 to 0.3 eV": 1.08, "0 to 1.5 eV": 1.16}, "shares_at_the_fermi_level_percent": {"Y 4d": 81, "In 5p": 6, "Pt 5d": 2, "the rest": 11}, "states_at_the_fermi_level_per_eV_per_atom_of_its_element": {"Y 4d": 0.96, "Pt 5d": 0.22, "In 5s": 0.016, "In 5p": 0.26}}, "structure": {"cell": {"a": 19.268, "b": 5.083, "c": 6.717, "beta": 105.76}, "sites": [["Y", "4i", 0.0894, 0, 0.4497], ["Y", "4i", 0.1481, 0, 0.9892], ["Y", "4i", 0.2843, 0, 0.6802], ["Y", "4i", 0.4792, 0, 0.2138], ["Pt", "2a", 0, 0, 0], ["In", "4i", 0.3189, 0, 0.2506]], "relaxed_in": "r²SCAN", "starting_structure": "a calculated one from the Alexandria database"}, "ground_state": {"method": "r²SCAN", "program": "our DFT code", "energy_above_hull_meV_per_atom": 88, "magnetic_order": "none"}, "notes_on_the_results": {"notes": ["Within 1.5 eV of the Fermi level the density of states, per eV and atom and averaged over about 0.1 eV, is highest (1.39) at +1.40 eV. Within 1.5 eV of the Fermi level it is lowest (0.73) at −0.15 eV."]}, "run_times": {"this_property": ["Our DFT code, r²SCAN single point with density of states (11 atoms, 294 k-points, 1,960-point k-mesh for the density of states): 1.7 min on 16 vCPUs (Intel Xeon)."]}}